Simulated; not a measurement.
{"formula": "MgTa2S4", "space_group": "Imm2", "property": "elastic stiffness", "method": {"name": "r²SCAN, from the stresses under strains of about 1% with the atoms relaxed, at 0 K", "program": "dft", "known_error": "In our tests of r²SCAN on semiconductors and insulators without moments, the bulk modulus was typically 6% from the measured one (167 crystals), and the shear modulus 4%, mostly too high (57)."}, "notes": ["The constants are the independent ones, in Voigt's notation, with x along a and y in the plane of a and b.", "The first three moduli are a polycrystal's, as Hill's means of Reuss's and Voigt's bounds, and they give the sound speeds and the Debye temperature. The hydrostatic bulk modulus is a single crystal's, in the limit of zero pressure. The minimum conductivity is Cahill's estimate of what vibrations alone would carry in the same solid fully disordered, at high temperature, and isn't the crystal's.", "An elastically stable crystal can still have unstable vibrations.", "The values leave out spin–orbit coupling.", "The remaining notes are on the crystal's structure and ground state.", "The crystal lies 50 meV per atom above another structure of this formula, one from our own calculations in space group Pnnm."], "caution": "Some of these results are doubtful; see the notes after them.", "values": {"bulk_modulus_GPa": 98.8, "shear_modulus_GPa": 27.8, "young_modulus_GPa": 76.3, "poisson_ratio": 0.37, "elastically_stable": true, "elastic_constants_GPa": {"C11": 216, "C12": 42.4, "C13": 53.7, "C22": 183, "C23": 43.8, "C33": 214, "C44": 15.6, "C55": 79.7, "C66": 1.1}, "density_g_per_cm3": 6.66, "hydrostatic_bulk_modulus_GPa": 98.4, "bulk_modulus_bounds_GPa": [98.4, 99.3], "shear_modulus_bounds_GPa": [4.8, 50.9], "universal_anisotropy_index": 48, "bulk_over_shear_modulus": 3.55, "young_moduli_along_x_y_z_GPa": [197, 170, 195], "linear_compressibilities_along_x_y_z_per_TPa": [3.08, 4.01, 3.08], "longitudinal_sound_speed_km_per_s": 4.52, "transverse_sound_speed_km_per_s": 2.04, "mean_sound_speed_km_per_s": 2.31, "debye_temperature_K": 260, "minimum_lattice_thermal_conductivity_W_per_m_K": 0.69}, "structure": {"cell": {"a": 3.345, "b": 13.377, "c": 5.734}, "sites": [["Mg", "2a", 0, 0, 0], ["Ta", "4d", 0, 0.2522, 0.0098], ["S", "4d", 0, 0.1326, 0.677], ["S", "4d", 0, 0.3687, 0.674]], "relaxed_in": "r²SCAN", "starting_structure": "a calculated one, made by putting other elements into a structure from the Materials Project or the Crystallography Open Database and relaxing it with the learned potential PET-OMat"}, "ground_state": {"method": "r²SCAN", "program": "dft", "energy_above_hull_meV_per_atom": 50, "magnetic_order": "none"}, "notes_on_the_results": {"notes": ["The crystal is so anisotropic that its polycrystal's shear modulus, and what follows from that, is only a rough guide. The stiffness against the strain ε₆ is so near zero that a small error could make the crystal unstable.", "With so soft a strain, the shear modulus, and all that follows from that, is rough.", "The remaining notes are on the crystal's structure and ground state.", "In r²SCAN, a gap as narrow as this crystal's is often half the real one, or less."]}, "run_times": {"this_property": ["r²SCAN relaxation in a fixed cell for the elastic constants, 6 runs (7 atoms, 6,912 k-points): from 4.6 min (4 steps) to 7.5 min (6 steps) on 16 vCPUs (AMD EPYC), summing to 35 min."]}}